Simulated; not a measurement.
{"material": "amorphous Si₈₃Zr₁₇ oxynitride with 16% N", "family": "silicate glasses and oxynitrides", "design": {"base": "Si", "second": "Zr", "second_percent": 17, "third": null, "third_percent": 0, "fourth": null, "fourth_percent": 0, "nitrogen": 16}, "nominal_atomic_percent": {"N": 10.39, "O": 54.55, "Si": 29.1, "Zr": 5.96}, "method": "One cell of this glass, which learned potentials quenched from the melt and DFT then relaxed. One cell's values scatter about the glass's. Springs kept the hot anions from pairing. So fast a quench leaves more disorder than a real glass has, and the composition may really crystallise or unmix. VASP then calculated the cells in r²SCAN+rVV10 at one k-point, without spin. A cell counts as relaxed if no force is over 0.15 eV/Å. A learned potential proposes how the ions follow a strain or a field, and directions in which it slides are pinned. That can leave one cell's modulus a fifth too high. The moduli are Voigt's averages, an upper bound. Neighbours are counted within 1.32 times the cation's usual distance to its three nearest anions, and their means are over the cations. The mean bond length averages each kind of bond's median. The formation energy is from the elements' crystals and molecules, whose runs had their own cutoff and k-meshes, with no correction. The electrons' responses are plain r²SCAN's. The spectrum is of independent electrons on a finer mesh, with the empty bands raised by HSE06's shift. Tauc's line is fitted where α is 30,000 to 200,000 per cm, and no gap is given where it ends well below the cells' lowest transitions. The index is at 633 nm, from ε∞ in a finite field, with that spectrum's dispersion.", "check_against_measurements": {"summary": "Against measurements on dense films and bulk glasses of oxides and oxynitrides, this method's mean error, and its root-mean-square error in a change, were: density 1% low and 5% (45 cases); Young's modulus 18% low and 21% (29 cases); index 1% high and 3% (34 cases); dielectric constant κ 3% low and 37% (76 cases); Tauc gap 13% low and 23% (31 cases, and 1 with no value). Over amorphous materials of all sorts, they were 1% high and 2% for 50 bond lengths, and 1% high and 13% for 53 coordination numbers. No formation energy or thermal conductivity was compared.", "properties": {"density": {"bar": "met", "least_change_taken_as_resolved": "12%"}, "Young's modulus": {"bar": "missed, with an error in a change of 21% (23% among films), against a bar of 11% and 64% for predicting no change", "least_change_taken_as_resolved": "26%"}, "refractive index": {"bar": "missed, with an error in a change of 4.1% among films, against a bar of 3.5% and 19% for predicting no change", "least_change_taken_as_resolved": "7%"}, "dielectric constant κ": {"bar": "missed, with an error in a change of 37% (45% among films), against a bar of 15% and 90% for predicting no change", "least_change_taken_as_resolved": "57%"}, "Tauc gap": {"bar": "missed, with an error in a change of 23%, against a bar of 9% and 39% for predicting no change", "least_change_taken_as_resolved": "26%"}, "mean bond length": {"bar": "missed, with an error in a change of 2.7% among films, against a bar of 2% and 22% for predicting no change", "least_change_taken_as_resolved": "4%"}, "mean coordination number": {"bar": "missed, with an error in a change of 13% (15% among films), against a bar of 10% and 69% for predicting no change", "least_change_taken_as_resolved": "17%"}}}, "atoms_in_the_cell": {"N": 10, "O": 53, "Si": 28, "Zr": 6}, "density_g_per_cm3": 2.77, "youngs_modulus_gpa": 79.338, "mean_coordination": 4.294, "mean_bond_length_angstrom": 1.75, "formation_energy_ev_per_atom": -2.7, "bulk_modulus_gpa": 59.031, "shear_modulus_gpa": 31.088, "failures": [], "structure_from_the_learned_potential": {"cubic_cell_side_angstrom": 11.153, "positions_angstrom": {"N": [[4.617, 4.416, 3.605], [0.924, 3.026, 8.698], [0.654, 2.075, 2.069], [8.456, 5.12, 11.086], [10.21, 2.599, 10.764], [1.783, 5.594, 7.961], [2.3, 4.346, 2.224], [10.442, 5.162, 9.552], [9.521, 10.986, 6.167], [9.293, 4.709, 4.209]], "O": [[3.92, 7.171, 7.209], [9.683, 9.197, 2.153], [6.073, 7.483, 8.64], [6.115, 6.456, 0.011], [0.879, 0.652, 10.23], [2.941, 6.534, 3.655], [11.152, 9.351, 9.55], [0.843, 9.975, 5.783], [9.995, 8.673, 4.711], [5.633, 1.708, 1.881], [5.908, 8.578, 6.097], [1.216, 6.998, 5.656], [4.275, 2.771, 9.384], [10.211, 1.086, 8.486], [6.826, 3.822, 4.357], [10.06, 0.242, 3.467], [10.295, 8.53, 7.229], [10.881, 5.103, 6.353], [2.172, 4.632, 5.143], [4.044, 6.12, 9.571], [3.918, 1.712, 7.015], [5.654, 0.847, 4.951], [8.452, 1.948, 4.707], [9.203, 3.217, 2.019], [6.071, 3.065, 7.46], [8.744, 10.065, 8.602], [6.977, 5.214, 2.149], [11.097, 4.579, 1.263], [1.597, 6.808, 1.152], [8.4, 3.667, 6.552], [3.158, 2.132, 3.378], [1.638, 8.735, 3.598], [4.863, 0.104, 10.284], [6.144, 6.598, 4.284], [4.081, 4.512, 7.378], [8.2, 3.335, 9.087], [7.471, 8.993, 4.084], [8.103, 7.072, 5.94], [4.722, 9.687, 8.054], [1.567, 0.062, 3.517], [3.044, 2.156, 0.724], [8.773, 7.024, 3.253], [9.142, 7.598, 9.478], [6.007, 3.736, 0.087], [1.776, 4.837, 10.6], [2.599, 9.948, 9.565], [3.334, 10.196, 5.231], [0.15, 6.676, 3.374], [1.168, 9.703, 0.646], [7.729, 1.196, 7.628], [11.139, 1.805, 4.86], [4.654, 8.577, 10.476], [10.112, 6.981, 0.673]], "Si": [[9.05, 0.283, 7.771], [9.831, 8.866, 8.767], [9.58, 6.349, 10.425], [8.92, 8.627, 3.412], [1.896, 10.062, 4.563], [9.702, 0.977, 4.898], [0.936, 4.597, 9.176], [9.329, 3.92, 10.073], [0.085, 1.88, 9.501], [2.326, 2.63, 2.075], [5.228, 7.13, 10.02], [6.101, 5.133, 3.606], [0.336, 1.089, 3.4], [1.294, 5.424, 6.317], [10.453, 9.573, 5.992], [3.458, 5.828, 8.08], [7.615, 2.833, 7.687], [4.208, 9.94, 9.708], [6.941, 7.772, 5.076], [3.023, 4.896, 3.701], [4.501, 3.015, 7.845], [1.541, 7.17, 4.073], [1.503, 5.216, 0.987], [6.788, 5.039, 0.469], [8.354, 3.554, 4.933], [5.174, 8.158, 7.475], [1.169, 10.242, 10.28], [10.573, 2.935, 1.236]], "Zr": [[4.63, 0.055, 6.306], [9.863, 6.38, 5.213], [9.319, 5.288, 2.23], [5.154, 2.288, 3.601], [4.838, 2.003, 11.13], [0.281, 8.257, 1.597]]}}, "structure_relaxed_by_dft": {"cubic_cell_side_angstrom": 11.166, "positions_angstrom": {"N": [[4.621, 4.419, 3.618], [0.912, 3.029, 8.696], [0.651, 2.076, 2.08], [8.468, 5.125, 11.087], [10.229, 2.601, 10.779], [1.785, 5.586, 7.968], [2.314, 4.344, 2.218], [10.464, 5.171, 9.572], [9.544, 10.984, 6.176], [9.297, 4.727, 4.213]], "O": [[3.903, 7.196, 7.203], [9.722, 9.201, 2.168], [6.068, 7.5, 8.633], [6.128, 6.472, 11.157], [0.875, 0.65, 10.239], [2.938, 6.531, 3.659], [0.002, 9.356, 9.588], [0.86, 9.974, 5.788], [10.018, 8.666, 4.724], [5.62, 1.742, 1.87], [5.918, 8.572, 6.096], [1.194, 6.975, 5.664], [4.175, 2.807, 9.412], [10.222, 1.088, 8.495], [6.838, 3.805, 4.314], [10.068, 0.245, 3.472], [10.33, 8.543, 7.256], [10.881, 5.079, 6.367], [2.171, 4.621, 5.146], [4.032, 6.164, 9.582], [3.881, 1.76, 7.007], [5.673, 0.857, 4.983], [8.486, 1.954, 4.742], [9.214, 3.234, 2.026], [6.049, 3.022, 7.572], [8.755, 10.078, 8.617], [6.977, 5.223, 2.133], [11.12, 4.577, 1.274], [1.597, 6.81, 1.15], [8.329, 3.704, 6.548], [3.16, 2.137, 3.398], [1.645, 8.731, 3.618], [4.88, 0.138, 10.247], [6.171, 6.59, 4.29], [4.118, 4.553, 7.391], [8.237, 3.341, 9.086], [7.498, 8.991, 4.092], [8.126, 7.078, 5.955], [4.713, 9.705, 8.048], [1.572, 0.052, 3.513], [3.038, 2.138, 0.728], [8.792, 7.022, 3.259], [9.159, 7.613, 9.501], [6.021, 3.75, 0.052], [1.782, 4.83, 10.613], [2.604, 9.964, 9.577], [3.358, 10.22, 5.227], [0.149, 6.677, 3.367], [1.196, 9.721, 0.663], [7.757, 1.205, 7.615], [0.005, 1.796, 4.873], [4.68, 8.618, 10.482], [10.12, 6.983, 0.681]], "Si": [[9.069, 0.278, 7.776], [9.847, 8.882, 8.789], [9.596, 6.356, 10.438], [8.944, 8.623, 3.417], [1.911, 10.067, 4.564], [9.728, 0.971, 4.918], [0.942, 4.589, 9.186], [9.357, 3.922, 10.08], [0.09, 1.881, 9.503], [2.327, 2.623, 2.083], [5.234, 7.16, 10.025], [6.107, 5.135, 3.593], [0.341, 1.082, 3.404], [1.286, 5.395, 6.329], [10.482, 9.572, 6.005], [3.453, 5.857, 8.089], [7.61, 2.837, 7.703], [4.214, 9.97, 9.701], [6.959, 7.772, 5.083], [3.025, 4.891, 3.704], [4.462, 3.04, 7.878], [1.536, 7.162, 4.084], [1.509, 5.214, 0.986], [6.802, 5.054, 0.454], [8.358, 3.563, 4.928], [5.164, 8.175, 7.467], [1.175, 10.254, 10.306], [10.584, 2.929, 1.241]], "Zr": [[4.615, 0.093, 6.332], [9.885, 6.385, 5.237], [9.342, 5.296, 2.231], [5.158, 2.287, 3.613], [4.831, 2.029, 11.129], [0.295, 8.265, 1.599]]}}, "run_times": ["melt and quench on the learned potential PET-MAD-S 1.6 (with VASP's single points, to correct its pressure), 6 runs (97 to 100 atoms): 4,090 to 4,851 s each on 4 vCPUs (Intel Xeon).", "r²SCAN+rVV10 relaxation in VASP, 6 runs (97 to 100 atoms): 216 to 1,030 s each on 16 vCPUs (AMD EPYC, Intel Xeon).", "r²SCAN response to a field in VASP, 4 runs (97 to 100 atoms): 835 to 1,590 s each on 16 vCPUs (AMD EPYC, Intel Xeon).", "r²SCAN+rVV10 force constants in VASP, 4 runs (97 to 100 atoms): 468 to 809 s each on 16 vCPUs (AMD EPYC).", "r²SCAN+rVV10 elastic constants in VASP, 6 runs (97 to 100 atoms): 636 to 1,233 s each on 16 vCPUs (AMD EPYC, Intel Xeon).", "HSE06 levels in VASP, 4 runs (97 to 100 atoms): 99 to 171 s each on 16 vCPUs (Intel Xeon).", "r²SCAN optical spectrum in VASP, 4 runs (97 to 100 atoms): 417 to 879 s each on 16 vCPUs (AMD EPYC, Intel Xeon).", "r²SCAN response to a field in VASP (again, by damped steps, as the Born charges had missed their sum rule), 2 runs (97 atoms): 1,877 to 2,568 s each on 16 vCPUs (AMD EPYC, Intel Xeon)."]}